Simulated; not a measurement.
{"formula": "Rb3Ce2InSe6", "space_group": "C2/m", "property": "relaxed structure and formation energy", "method": {"name": "r²SCAN+rVV10", "program": "dft", "known_error": "On compounds with a large volume per atom in our tests, it missed measured formation enthalpies by 0.06 eV per atom and volumes by 1.7% on average. Its competing phases and elements may have used any of our builds. Put on one zero, their energies agreed within 0.13 meV per atom in nine of ten, but about one magnetic run in fifty ended in another state."}, "notes": ["A learned potential took the relaxation's first steps, and DFT finished it. No distortion of lower symmetry was looked for, except any that an order of spins or orbitals brings, so the crystal may be unstable against one.", "The hull is built from a list of measured and predicted phases of these elements, in the same method. Most of those were relaxed by a learned potential and then loosely by DFT, which in a few left the potential's cell as it was.", "A label such as Rb1 counts that element's sites, in the structure's order.", "The formation energy is relative to bcc Rb, fcc Ce, fcc In and trigonal Se.", "Our list of phases has no other structure of this formula, so none was compared.", "r²SCAN leaves the 4f electron of trivalent Ce at the Fermi level, which can make an insulator a metal. A partly filled 4f shell has several states in r²SCAN, and a calculation can end in one that is up to 0.1 eV per atom above the lowest.", "Beside the open 4f shell of trivalent Ce, Eu or Yb, the gap in r²SCAN+rVV10 usually opens at the 4f levels, and was 4 to 8 times too narrow in our tests on five oxides.", "r²SCAN+rVV10 can choose the wrong magnetic order, or give one to a crystal that really has none.", "The moment on Ce is the spin alone, without the orbital moment, which opposes the spin and is usually larger."], "caution": "Some of these results are doubtful; see the notes after them.", "values": {"formation_energy_eV_per_atom": -1.656, "energy_above_hull_meV_per_atom": 61, "cohesive_energy_eV_per_atom": 4.16, "band_gap_eV": 0.31, "gap_is_direct": false, "least_direct_gap_eV": 0.33, "density_g_per_cm3": 4.94, "volume_Å3_per_atom": 31.52, "magnetic_order": "ferromagnetic", "kind_of_order_is_decided_in_this_method": false, "net_moment_μB_per_formula_unit": 2.0, "dimensions_of_bonding": 3, "is_polar": false, "nearest_neighbours_Å": {"In–Se": 2.84, "Ce–Se": 2.99, "Rb–Se": 3.39}, "neighbours": {"Rb1": "6 Se (4 at 3.39 and 2 at 3.52 Å) [RbSe₆ octahedron, angles 74 to 106°]", "Rb2": "6 Se (2 at 3.40, 2 at 3.41 and 2 at 3.49 Å) [RbSe₆ octahedron, angles 74 to 104°]", "Ce": "6 Se at 2.99 Å [CeSe₆ octahedron, angles 82 to 95°]", "In": "6 Se at 2.84 Å [InSe₆ octahedron]", "Se1": "1 In at 2.84 Å, 2 Ce at 2.99 Å and 3 Rb (2 at 3.41 and 1 at 3.52 Å)", "Se2": "1 In at 2.84 Å, 2 Ce at 2.99 Å and 3 Rb (1 at 3.39, 1 at 3.40 and 1 at 3.49 Å)"}, "lowest_mixture_of_other_formulas": [{"formula": "RbCeSe2", "space_group": "R-3m", "share_of_atoms": 0.667, "formation_energy_eV_per_atom": -2.017, "structure_is_from": "the Materials Project"}, {"formula": "RbInSe2", "space_group": "C2/c", "share_of_atoms": 0.333, "formation_energy_eV_per_atom": -1.116, "structure_is_from": "the Materials Project"}], "energy_above_that_mixture_meV_per_atom": 61}, "structure": {"cell": {"a": 7.425, "b": 12.867, "c": 8.299, "beta": 107.43}, "sites": [["Rb", "2a", 0, 0, 0], ["Rb", "4g", 0, 0.3299, 0], ["Ce", "4h", 0, 0.1663, 0.5], ["In", "2d", 0, 0.5, 0.5], ["Se", "4i", 0.2499, 0, 0.7009], ["Se", "8j", 0.2251, 0.3413, 0.6993]], "relaxed_in": "r²SCAN+rVV10", "before_relaxation": {"source": "a calculated one from the Alexandria database", "space_group": "C2/m", "cell": {"a": 7.595, "b": 13.147, "c": 8.298, "beta": 107.69}, "sites": [["Rb", "2a", 0, 0, 0], ["Rb", "4g", 0, 0.3369, 0], ["Ce", "4h", 0, 0.1671, 0.5], ["In", "2d", 0, 0.5, 0.5], ["Se", "4i", 0.2262, 0, 0.6945], ["Se", "8j", 0.2348, 0.3306, 0.6961]]}}, "notes_on_the_results": {"notes": ["Another state ties with parallel spins, which are shown by convention.", "The lowest orders that were compared lie within 1 meV per magnetic atom of each other, so in this method the crystal would order only below about 10 K, if at all, unless other pairs of spins couple more strongly.", "Through its 6 Se, Ce shares edges with 3 Ce and 3 In. Through its 6 Se, In shares edges with 6 Ce. That count leaves out Rb.", "The magnetic order is undecided, since the lowest states are too close to rank with confidence.", "The band gap is indirect, from the zone-boundary point k = (0, 0, 0.5) to a point near k = (0.34, 1, −0.42). Both edges of the gap belong to the majority spin. The least direct gap within one spin lies at Γ. Here k is in the reciprocal axes of the conventional cell."]}, "run_times": {"relaxation_and_ground_state": ["The learned potential PET-MAD, first guess at the structure, which DFT may not use (12 atoms): 15 s on 4 vCPUs (AMD EPYC).", "r²SCAN+rVV10 single point, 2 runs (12 atoms): 16 s (60 k-points, light settings) and 32 s (3×3×3 k-mesh, spin-polarised) on 4 vCPUs (Intel Xeon).", "r²SCAN+rVV10 single point, 2 runs (24 atoms, 32 k-points, spin-polarised, light settings): 45 to 56 s each on 16 vCPUs (Intel Xeon).", "r²SCAN+rVV10 relaxation, 2 runs (12 atoms, spin-polarised): 3.1 min (100 k-points, 5 steps) and 7.6 min (96 k-points, 7 steps) on 16 vCPUs (Intel Xeon).", "r²SCAN+rVV10 single point, 13 runs (spin-polarised): from 42 s (12 atoms, 60 k-points, light settings) to 2.4 min (24 atoms, 60 k-points) on 16 vCPUs, summing to 17 min.", "r²SCAN+rVV10 single point with band energies, 3 runs (12 atoms, 120 k-points, spin-polarised): from 79 s (bands at 10 k-points) to 2.1 min (bands at 110 k-points) on 16 vCPUs (Intel Xeon), summing to 5.0 min.", "Together these used 9.3 vCPU-hours."]}}